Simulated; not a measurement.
{"formula": "ZrGeTeSe3", "space_group": "Cmc2_1", "property": "infrared spectrum", "method": {"name": "r²SCAN+rVV10, from the harmonic vibrations at Γ and the Born charges, with the response to a field in r²SCAN", "program": "dft", "known_error": "In our tests of r²SCAN on 200 measured infrared and Raman lines of 41 crystals, half of the frequencies were within 1.6% and nine in ten within 7%, soft ones worst, but no intensity was compared with a measurement."}, "notes": ["By symmetry, the optical modes are 6A2, seen in Raman spectra alone; and 11A1 + 5B1 + 11B2, seen in both Raman and infrared spectra.", "Only a few kinds of bond are examined in naming a mode's motion, so it may also stretch others.", "The lines are at their harmonic, transverse frequencies. Stability away from Γ wasn't calculated. Intensities are areas, averaged over directions and for a mole of the formula as it's written. A relative one has the largest as 100, and is null where symmetry forbids the line. Brackets give the direction of the field that is absorbed. Only the main shares of the kinetic energy are given.", "The values leave out spin–orbit coupling.", "The remaining notes are on the crystal's structure and ground state.", "Without spin–orbit coupling, a narrow gap in r²SCAN+rVV10 of a compound of Sb, Te, Hg or Tl can be too wide as well as too narrow."], "structure": {"cell": {"a": 3.809, "b": 15.525, "c": 10.478}, "sites": [["Zr", "4a", 0, 0.1543, 0], ["Ge", "4a", 0, 0.2779, 0.2011], ["Te", "4a", 0, 0.4029, 0.6996], ["Se", "4a", 0, 0.1207, 0.7329], ["Se", "4a", 0, 0.2275, 0.4256], ["Se", "4a", 0, 0.4737, 0.4807]], "relaxed_in": "r²SCAN+rVV10", "starting_structure": "a calculated one from the Open Quantum Materials Database"}, "values": {"infrared_active_lines": 27, "strongest_line_cm-1": 193, "its_intensity_km_per_mol": 453, "total_intensity_km_per_mol": 992, "highest_polar_longitudinal_frequency_cm-1": 276, "lines": [{"frequency_cm-1": 47, "symmetry": "A1 (∥ c)", "relative_intensity": 0, "raman_active": true, "kinetic_energy": "Te 44%, Se 33%, Ge 20%"}, {"frequency_cm-1": 48, "symmetry": "A2", "relative_intensity": null, "raman_active": true, "kinetic_energy": "Te 59%, Se 23%, Zr 17%"}, {"frequency_cm-1": 66, "symmetry": "A2", "relative_intensity": null, "raman_active": true, "kinetic_energy": "Se 57%, Ge 27%"}, {"frequency_cm-1": 68, "symmetry": "B2 (∥ b)", "relative_intensity": 0, "raman_active": true, "kinetic_energy": "Se 47%, Te 47%"}, {"frequency_cm-1": 68, "symmetry": "A1 (∥ c)", "relative_intensity": 1, "raman_active": true, "kinetic_energy": "Se 67%, Zr 19%"}, {"frequency_cm-1": 75, "symmetry": "B1 (∥ a)", "relative_intensity": 2, "raman_active": true, "kinetic_energy": "Te 62%, Se 37%"}, {"frequency_cm-1": 89, "symmetry": "B2 (∥ b)", "relative_intensity": 0, "raman_active": true, "kinetic_energy": "Te 48%, Se 31%"}, {"frequency_cm-1": 92, "symmetry": "A2", "relative_intensity": null, "raman_active": true, "kinetic_energy": "Se 56%, Ge 25%, Te 18%"}, {"frequency_cm-1": 93, "symmetry": "B1 (∥ a)", "relative_intensity": 4, "raman_active": true, "kinetic_energy": "Se 51%, Ge 38%"}, {"frequency_cm-1": 99, "symmetry": "A1 (∥ c)", "relative_intensity": 0, "raman_active": true, "kinetic_energy": "Se 46%, Ge 25%, Te 24%"}, {"frequency_cm-1": 100, "symmetry": "B2 (∥ b)", "relative_intensity": 0, "raman_active": true, "kinetic_energy": "Se 51%, Ge 26%"}, {"frequency_cm-1": 113, "symmetry": "A1 (∥ c)", "relative_intensity": 2, "raman_active": true, "kinetic_energy": "Te 47%, Se 41%"}, {"frequency_cm-1": 123, "symmetry": "A2", "relative_intensity": null, "raman_active": true, "kinetic_energy": "Se 93%"}, {"frequency_cm-1": 124, "symmetry": "B2 (∥ b)", "relative_intensity": 0, "raman_active": true, "kinetic_energy": "Se 69%, Ge 23%"}, {"frequency_cm-1": 126, "symmetry": "B1 (∥ a)", "relative_intensity": 9, "raman_active": true, "kinetic_energy": "Se 96%"}, {"frequency_cm-1": 141, "symmetry": "A1 (∥ c)", "relative_intensity": 0, "raman_active": true, "kinetic_energy": "Se 87%"}, {"frequency_cm-1": 146, "symmetry": "B2 (∥ b)", "relative_intensity": 0, "raman_active": true, "kinetic_energy": "Se 74%, Ge 17%"}, {"frequency_cm-1": 155, "symmetry": "B2 (∥ b)", "relative_intensity": 0, "raman_active": true, "kinetic_energy": "Se 84%"}, {"frequency_cm-1": 159, "symmetry": "A1 (∥ c)", "relative_intensity": 0, "raman_active": true, "kinetic_energy": "Se 83%"}, {"frequency_cm-1": 180, "symmetry": "B1 (∥ a)", "relative_intensity": 10, "raman_active": true, "kinetic_energy": "Zr 58%, Se 23%"}, {"frequency_cm-1": 183, "symmetry": "A2", "relative_intensity": null, "raman_active": true, "kinetic_energy": "Zr 73%, Se 19%"}, {"frequency_cm-1": 191, "symmetry": "A2", "relative_intensity": null, "raman_active": true, "kinetic_energy": "Se 53%, Ge 42%", "motion": "stretches Ge–Se"}, {"frequency_cm-1": 193, "symmetry": "B1 (∥ a)", "relative_intensity": 100, "raman_active": true, "kinetic_energy": "Se 48%, Ge 30%, Zr 21%", "motion": "stretches Ge–Se"}, {"frequency_cm-1": 198, "symmetry": "A1 (∥ c)", "relative_intensity": 25, "raman_active": true, "kinetic_energy": "Zr 54%, Se 30%"}, {"frequency_cm-1": 199, "symmetry": "B2 (∥ b)", "relative_intensity": 2, "raman_active": true, "kinetic_energy": "Se 46%, Zr 33%"}, {"frequency_cm-1": 208, "symmetry": "A1 (∥ c)", "relative_intensity": 35, "raman_active": true, "kinetic_energy": "Zr 46%, Se 41%"}, {"frequency_cm-1": 219, "symmetry": "B2 (∥ b)", "relative_intensity": 3, "raman_active": true, "kinetic_energy": "Zr 61%, Se 31%"}, {"frequency_cm-1": 221, "symmetry": "A1 (∥ c)", "relative_intensity": 6, "raman_active": true, "kinetic_energy": "Se 45%, Ge 44%", "motion": "stretches Ge–Se"}, {"frequency_cm-1": 239, "symmetry": "B2 (∥ b)", "relative_intensity": 2, "raman_active": true, "kinetic_energy": "Se 40%, Ge 38%", "motion": "stretches Ge–Se"}, {"frequency_cm-1": 256, "symmetry": "A1 (∥ c)", "relative_intensity": 0, "raman_active": true, "kinetic_energy": "Se 39%, Ge 32%, Te 17%"}, {"frequency_cm-1": 261, "symmetry": "B2 (∥ b)", "relative_intensity": 10, "raman_active": true, "kinetic_energy": "Ge 42%, Se 39%", "motion": "stretches Ge–Se"}, {"frequency_cm-1": 270, "symmetry": "B2 (∥ b)", "relative_intensity": 0, "raman_active": true, "kinetic_energy": "Se 43%, Zr 30%, Ge 16%"}, {"frequency_cm-1": 275, "symmetry": "A1 (∥ c)", "relative_intensity": 3, "raman_active": true, "kinetic_energy": "Se 42%, Ge 25%, Zr 25%"}]}, "ground_state": {"method": "r²SCAN+rVV10", "program": "dft", "energy_above_hull_meV_per_atom": 15, "magnetic_order": "none"}, "notes_on_the_results": {"notes": ["The Born charges, as means over directions and each element's atoms, are 2.82 for Zr, 2.38 for Ge, −0.68 for Te and −1.51 for Se. A line's dipole needn't follow from the mean Born charges, since their principal values run from 0.94 to 4.23 for Zr, from 1.33 to 3.52 for Ge, from −1.24 to 0.06 for Te and from −3.18 to 0.46 for Se."]}, "run_times": {"this_property": ["r²SCAN+rVV10 finite-difference Γ-point phonons with their ground state (12 atoms, 120 k-points): 2.0 min on 16 vCPUs (AMD EPYC).", "r²SCAN DFPT permittivity and Born charges with their ground state (12 atoms, 120 k-points, further k-points of its own for the field's response): 3.7 min on 16 vCPUs (Intel Xeon).", "Together these used 90 vCPU-minutes."]}}